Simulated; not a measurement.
{"title": "A matched pair for the selective deposition of Mo: MoOCl₄, with BuPO₃H₂ as the inhibitor, on W(110) and on SiO₂", "precursor": "MoOCl₄ [tetrachlorooxomolybdenum]", "inhibitor": "BuPO₃H₂ [butylphosphonic acid]", "co-reactant": "H₂ [hydrogen]", "series": ["Selective deposition: each precursor, after BuPO₃H₂ [butylphosphonic acid], on two surfaces. The first is bare W(110), and the second is amorphous SiO₂ with 4.1 OH per nm²", "Selective deposition: MoOCl₄ [tetrachlorooxomolybdenum], after each inhibitor, on two surfaces. The first is bare W(110), and the second is amorphous SiO₂ with 4.1 OH per nm²"], "method": "Plane-wave PAW DFT, on periodic slabs. Learned potentials quenched any glass and proposed the poses and paths, and r²SCAN+rVV10 refined the lowest, so it gives the structures, bond lengths and charges. The other functionals' energies are single points on those structures, with hybrids only where the slab has a gap. A lower pose or path may exist, and only a few sorts of first reaction were searched. On a layer those were up to three sorts at what is left of the surface, and one attack on the inhibitor.", "known_errors": "Such calculations failed our test of whether they predict a measured selectivity. A kinetic rule, which we fixed beforehand, turned their energies into a call of growth on one surface, on the other, or with no selectivity. It was right for 22 of 50 published cases (44%), where always saying “no selectivity” is right for 25. Of the 25 selective cases it got 6 and had 3 backwards, and it called 9 of the other 25 selective. Where all the functionals agreed it was right for 19 of 38. On 24 further cases it got 11, as does that same guess. This tests the slabs, the energies and that rule together, and says nothing of any one energy's accuracy. The simpler comparisons of rates that are given here weren't tested themselves, and neither they nor the methods' agreement should be read as a forecast of whether or where a film grows. Each surface is one small, ideal patch, which is taken to stay as it is. A rate is that of the most reactive site that was found, however scarce, so a face with few such sites can seem as reactive as one with many. Steps, grain boundaries, dirt, later reactions, the precursor's decomposition in the gas and the growth of nuclei are left out, so a ratio of first steps' rates isn't a film's selectivity. This method's transition states missed our check against measurements: r²SCAN+rVV10 put 18 of 19, mostly of small molecules on silicon and metals, lower against the gas than experiments do, and was off by 0.38 eV on average (76% of their mean size, or 3.7 decades in a rate at 250 °C), and rev-vdW-DF2 by 0.30 eV (59%). A second check judged r²SCAN+rVV10's mean errors by pass marks that we fixed beforehand. Its measurements are mostly of small molecules, and its desorptions mostly of weakly bound ones, near 200 K. The 55 free-energy barriers to desorption from metals were 22% off, mostly too high, which passes, but is no better than guessing one value for all (rev-vdW-DF2 was 30% off, mostly too low, and misses). Without Au and Ag r²SCAN+rVV10's error is 32%, which would miss. The 31 on bare oxides and graphite were 18% off, which passes (rev-vdW-DF2 was 29% off, and misses). The 20 prefactors of desorption were 1.5 decades off, mostly too high, which only just passes, but is no better than guessing one value for all. The 16 free-energy barriers to a first reaction on metals were 26% off, mostly too low, which misses (rev-vdW-DF2 was 26% off, mostly too low, and misses). The 14 free-energy barriers to a layer's decomposition on metals were 51% off, mostly too high, which misses, and is no better than guessing one value for all (rev-vdW-DF2 was 50% off, and misses). The worst was four times too high, in a perfect layer that left its fragments no free site, and 3 more layers gave no value. The 10 chances that a precursor reacts at a collision were 4.2 decades off, too high in 8, which misses, and is no better than guessing one value for all (rev-vdW-DF2 was 4.0 decades off, too high in 8, and misses). About half of those references are our estimates from the dose that saturates a face, whereas the calculation is for its best site. The 12 chances that H₂ or CH₄ reacts at a collision with a metal were 1.6 decades off, too high in 12, which passes (rev-vdW-DF2 was 1.0 decades off, too high in 10, and passes). The 43 full layers' densities were 27% off, which misses. On metals the outcome was right for 42 of 43 molecules that react on heating, and 18 of 27 that leave whole, which misses. Another 5 of its slowest cases hadn't ended. No rate was checked for a precursor of Mo, Ru or Hf, on a native oxide, or for any precursor on a layer. The SiO₂ slab isn't in its lowest form. The values here count from the slab as it was prepared, unless they say otherwise.", "definitions": "Energies are electronic ones, in eV, with no zero-point term. A binding energy, a top and a reaction energy count from the surface and the molecule apart, and are negative where they lie lower. A reaction's top is its highest saddle, or what stands in for one, and its products may lie higher still. Its barrier is that top above the whole molecule's bound state, as it's given. No barrier was searched between that state and the gas or a path's start, so the desorption barrier is taken as the binding's size. A reaction's values are those of the site where its path was followed, and its product may lie lower at another. A table of the fastest reaction's rates takes each method's own fastest at each temperature. But on a layer each reaction's way in from the gas was followed too, and gives the top where it's the harder step. A layer's loss counts from the intact layer, with any co-reactant apart. It's that of one of the better-held molecules, so a weaker one may go sooner, and the last ones later. A method that has no value for it is given r²SCAN+rVV10's in the fates. Those and the uptakes are a freshly dosed layer's, before any co-reactant. A star marks what is bound to the surface, and ·H a molecule or ligand that has taken up a hydrogen.", "rates": {"about": "Rates are by transition-state theory, from each named method's energies on r²SCAN+rVV10's structures, with a value for each temperature. The spread is the range of the methods' logarithms. rev-vdW-DF2 and optB88-vdW are close kin, so their agreement shows little. Gases are ideal, with their translation, rigid rotation, symmetry number and spin. Calculated vibrations are r²SCAN+rVV10's harmonic ones, of the whole molecule and of the surface's light atoms that it engages. A small imaginary one counts as real, and any under 50 cm⁻¹ is raised to that. Vibrations from the clean face are r²SCAN+rVV10's harmonic ones for the same sort of state without the inhibitor, so they leave out any entropy that crowding takes. Estimated vibrations come from a rule of ours, which turns a gas's rigid motions into soft vibrations and is fitted to calculated ones, so their prefactors are only typical ones. On 919 calculated states, most of them outside that fit, it misses the free energy's thermal part by 12% on average (about 13-fold in a rate at 280 °C), and by far more with bulky ligands, so it's shifted to match a like calculated state where there is one. Every site is taken to cover 0.2 nm², to match the calculated one, to ignore its neighbours and to trap each molecule that strikes it while it's empty. Desorption follows from that by detailed balance. “At once” marks a constant over kT/h, about 10¹³ s⁻¹, where this theory fails and no spread is given. A reaction's rate is how fast an unreacted site is converted for good, if that were its only reaction. A product can fall back until its by-product leaves, or until a further step uses it up, which is assumed to take a second. Only the time that a site spends unreacted is counted, so a rate can exceed that step's. A layer's group that leaves as a molecule counts as lost only once it's in the gas. An H atom that splits off an arriving molecule on a metal is assumed not to return. The rate includes the wait for a molecule, so it can't exceed the collisions, and methods that all reach that limit may still differ on the barrier. Tunnelling, other conformers and a weakly bound molecule's free gliding are left out, so the spread isn't the whole error. These are single steps on an ideal face, and not rates of growth.", "celsius": [250, 400, 550], "pressures_Pa": {"precursor": 10, "inhibitor": 100, "co-reactant": 100}}, "surfaces": {"W(110)": {"is": "bare W(110)", "work_function_eV": {"r²SCAN+rVV10": 4.99}}, "SiO₂": {"is": "amorphous SiO₂ with 4.1 OH per nm²", "note": "This is one patch of 1.5 nm² of one glass, whose sites differ from each other and from other patches'. It has strained small rings, and hollows about 5 Å deep.", "slab's_band_edges_from_the_vacuum_eV": {"r²SCAN+rVV10": {"highest_filled": -8.15, "lowest_empty": -1.93}, "HSE06-D3(BJ)": {"highest_filled": -9.09, "lowest_empty": -1.75}}}}, "precursor_on_the_clean_surfaces": {"W(110)": {"whole_molecule": "No adsorbed state in which it stays whole is given.", "fastest_reaction_by_r²SCAN+rVV10_at_400_C": {"equation": "MoOCl₄ → MoOCl₃* + Cl*", "doubts": ["Some of these results are doubtful; see the notes after them."], "sort": "scission of its Mo–Cl bond", "bader_charge_of_the_gas's_atoms_at_its_end_e": -2.04, "reaction_energy_eV": {"r²SCAN+rVV10": -7.3, "rev-vdW-DF2": -6.63, "optB88-vdW": -6.55, "spread": "0.75 eV (10%)"}, "vibrations": "calculated", "notes_on_the_results": {"doubts": ["No barrier was found on the path to its product, so its rate is an upper limit.", "Its reaction energy is that of a lower form of the product, to which no way was calculated."]}}, "other_reactions": [{"equation": "MoOCl₄ → MoCl₂* + O* + Cl* + Cl*, in which further bonds part too", "doubts": ["Some of these results are doubtful; see the notes after them."], "r²SCAN+rVV10": {"reaction_energy_eV": -8.72}, "notes_on_the_results": {"doubts": ["No path was found.", "Bonds other than its own changed too, and the energies include that.", "Its reaction energy is that of a lower form of the product, to which no way was calculated."]}}], "notes_on_the_results": {"doubts": ["No bound state of the whole molecule was found, as the poses that DFT relaxed reacted."]}}, "SiO₂": {"cell": "1.45 nm², 101 atoms before the gas, 1×1 k-points and 540 eV", "whole_molecule": {"held_by": "1 bond between its Mo and the face's O and 1 hydrogen bond between its Cl and the face's H", "shortest_distances_Å": {"its Mo to the face's O": 2.42, "its Cl to the face's H": 2.36}, "its_most_stretched_bond": "Mo–Cl, by 4%", "bader_charge_of_the_bound_molecule_e": -0.02, "binding_energy_eV": {"r²SCAN+rVV10": -0.96, "rev-vdW-DF2": -0.78, "optB88-vdW": -0.95, "HSE06-D3(BJ)": -0.97, "ωB97M-V": -0.99, "spread": "0.21 eV (22%)"}, "vibrations": "calculated", "desorption": {"log10_prefactor_per_second_at_400_C": 17.2, "log10_rate_constant_per_second": {"r²SCAN+rVV10": [9.2, 11.0, 12.1], "rev-vdW-DF2": [10.9, 12.3, 13.2], "optB88-vdW": [9.3, 11.0, 12.1], "HSE06-D3(BJ)": [9.0, 10.9], "ωB97M-V": [8.9, 10.7, 11.9]}}}, "fastest_reaction_by_r²SCAN+rVV10_at_400_C": {"equation": "O–H* + MoOCl₄ → O–MoOCl₃* + HCl", "doubts": ["Some of these results are doubtful; see the notes after them."], "sort": "exchange of its Cl with the face's O–H", "lengths_at_its_top_Å": {"O–Mo, forming": 3.18}, "reaction_energy_with_the_by_product_in_the_gas_eV": {"r²SCAN+rVV10": 0.03, "rev-vdW-DF2": 0.08, "optB88-vdW": -0.03, "HSE06-D3(BJ)": -0.04, "ωB97M-V": -0.06, "spread": "0.14 eV"}, "the_same_with_the_product_settled_to_a_lower_form_which_the_rates_do_not_use_eV": {"r²SCAN+rVV10": -0.5, "rev-vdW-DF2": -0.35, "optB88-vdW": -0.5, "HSE06-D3(BJ)": -0.54, "ωB97M-V": -0.63, "spread": "0.28 eV (56%)"}, "desorption_barrier_of_the_by_product_eV": {"r²SCAN+rVV10": 0.5, "rev-vdW-DF2": 0.4, "optB88-vdW": 0.44, "HSE06-D3(BJ)": 0.42, "ωB97M-V": 0.36, "spread": "0.14 eV (28%)"}, "vibrations": "calculated", "log10_prefactor_per_second_at_400_C": 13.0, "notes_on_the_results": {"doubts": ["Its top is that of an earlier step, on the one way that DFT traced back from its path's start, and another way might be lower."]}}, "other_reactions": [{"equation": "O–H* + MoOCl₄ → O–MoCl₄(OH)*", "doubts": ["Some of these results are doubtful; see the notes after them."], "r²SCAN+rVV10": {"reaction_energy_eV": -0.13}, "notes_on_the_results": {"doubts": ["At 400 °C its product mostly falls back.", "Its product is only a shoulder just past the saddle, and no settled form of it was found."]}}]}}, "inhibitor_on_the_clean_surfaces": {"W(110)": {"whole_molecule": {"held_by": "1 bond between its O and the face's W", "shortest_distances_Å": {"its O to the face's W": 2.05}, "its_most_stretched_bond": "O–H, by 4%", "bader_charge_of_the_bound_molecule_e": -0.1, "binding_energy_eV": {"r²SCAN+rVV10": -2.02, "rev-vdW-DF2": -1.74, "optB88-vdW": -1.84, "spread": "0.28 eV (14%)"}, "vibrations": "calculated", "desorption": {"log10_prefactor_per_second_at_400_C": 19.2, "log10_rate_constant_per_second": {"r²SCAN+rVV10": [0.4, 4.6, 7.3], "rev-vdW-DF2": [3.0, 6.6, 8.9], "optB88-vdW": [2.1, 5.9, 8.3], "spread": [2.6, 2.0, 1.6]}}}, "fastest_reaction_by_r²SCAN+rVV10_at_400_C": {"equation": "BuPO₃H₂ → O₂P(OH)Bu* + H*, by O–H scission", "doubts": ["Some of these results are doubtful; see the notes after them."], "sort": "scission of its O–H bond", "lengths_at_its_top_Å": {"O–H, parting": 1.14}, "bader_charge_of_the_gas's_atoms_at_its_end_e": -1.26, "reaction_energy_eV": {"r²SCAN+rVV10": -3.89, "rev-vdW-DF2": -3.4, "optB88-vdW": -3.48, "spread": "0.49 eV (13%)"}, "vibrations": "calculated", "log10_prefactor_per_second_at_400_C": 12.7, "notes_on_the_results": {"doubts": ["Its reaction energy is that of a lower form of the product, to which no way was calculated."]}}, "other_reactions": [{"equation": "BuPO₃H₂ → C₄H₁₀O₃P* + H*, by C–H scission", "doubts": ["Some of these results are doubtful; see the notes after them."], "r²SCAN+rVV10": {"reaction_energy_eV": -2.58}, "notes_on_the_results": {"doubts": ["Its reaction energy is that of a lower form of the product, to which no way was calculated."]}}]}, "SiO₂": {"cell": "1.45 nm², 101 atoms before the gas, 1×1 k-points and 540 eV", "whole_molecule": {"held_by": "2 hydrogen bonds between its O and the face's H and 2 hydrogen bonds between its H and the face's O", "shortest_distances_Å": {"its O to the face's H": 1.61, "its H to the face's O": 1.77}, "bader_charge_of_the_bound_molecule_e": 0.02, "binding_energy_eV": {"r²SCAN+rVV10": -1.62, "rev-vdW-DF2": -1.52, "optB88-vdW": -1.73, "HSE06-D3(BJ)": -1.7, "ωB97M-V": -1.57, "spread": "0.21 eV (13%)"}, "vibrations": "calculated", "desorption": {"log10_prefactor_per_second_at_400_C": 20.5, "log10_rate_constant_per_second": {"r²SCAN+rVV10": [5.8, 9.1, 11.2], "rev-vdW-DF2": [6.8, 9.9, 11.8], "optB88-vdW": [4.8, 8.3, 10.5], "HSE06-D3(BJ)": [5.0, 8.5, 10.7], "ωB97M-V": [6.3, 9.5, 11.5], "spread": [2.0, 1.6, 1.3]}}}, "fastest_reaction_by_r²SCAN+rVV10_at_400_C": {"equation": "OH* + BuPO₃H₂ → O₂P(OH)Bu* + H₂O", "sort": "condensation of its O–H with the face's O–H group", "lengths_at_its_top_Å": {"O–H, parting": 1.57, "Si–O, parting": 2.0, "H–O, forming": 1.0, "Si–O, forming": 1.71}, "reaction_energy_with_the_by_product_in_the_gas_eV": {"r²SCAN+rVV10": -0.85, "rev-vdW-DF2": -0.8, "optB88-vdW": -0.96, "HSE06-D3(BJ)": -0.97, "ωB97M-V": -0.88, "spread": "0.17 eV (20%)"}, "the_same_with_the_product_settled_to_a_lower_form_which_the_rates_do_not_use_eV": {"r²SCAN+rVV10": -1.06, "rev-vdW-DF2": -1.01, "optB88-vdW": -1.19, "HSE06-D3(BJ)": -1.18, "ωB97M-V": -1.04, "spread": "0.18 eV (17%)"}, "desorption_barrier_of_the_by_product_eV": {"r²SCAN+rVV10": 0.46, "rev-vdW-DF2": 0.36, "optB88-vdW": 0.41, "HSE06-D3(BJ)": 0.38, "ωB97M-V": 0.41, "spread": "0.10 eV (22%)"}, "vibrations": "calculated", "log10_prefactor_per_second_at_400_C": 12.1}, "other_reactions": [{"equation": "BuPO₃H₂ → O₂P(OH)Bu* + H*, by O–H scission, opening one of the face's Si–O bonds", "doubts": ["Some of these results are doubtful; see the notes after them."], "r²SCAN+rVV10": {"reaction_energy_eV": -1.45}, "notes_on_the_results": {"doubts": ["At 400 °C its product mostly falls back.", "Its top has no imaginary vibration among the atoms that were moved, so it's very flat, or needs more of the face to move.", "Its reaction energy is that of a lower form of the product, to which no way was calculated."]}}]}}, "inhibitor_layers": {"W(110)": {"form": "a layer of PC₄H₁₀O₃ from BuPO₃H₂, held by O–W bonds (BuPO₃H₂ → PC₄H₁₀O₃* + ½ H₂)", "doubts": ["Some of these results are doubtful; see the notes after them."], "molecules_in_the_cell": 8, "molecules_per_nm2": 5.4, "height_Å": 8.8, "bonds_to_the_face": {"O–W": {"for_each_molecule": 2.2, "mean_Å": 2.17}}, "share_of_the_face_hidden_from_above": 1.0, "widest_opening_from_above_Å": 0.1, "widest_opening_with_one_missing_Å": 0.1, "energy_of_adding_the_first_eV": {"r²SCAN+rVV10": -2.98, "rev-vdW-DF2": -2.68, "optB88-vdW": -2.82, "spread": "0.30 eV (10%)"}, "loss_by_heat": {"equation": "PC₄H₁₁O₃* → PC₄H₁₀O₂* + HO*", "doubts": ["An acid's layer on a metal may also decompose by C–H scission, which wasn't searched, and so may go far sooner than this.", "Some of these results are doubtful; see the notes after them."], "vibrations": "estimated", "notes_on_the_results": {"doubts": ["By r²SCAN+rVV10 at 400 °C its product mostly falls back, so its rate of crossing is an upper limit on its decomposing by this path.", "Its top has no imaginary vibration among the atoms that were moved, so it's very flat, or needs more of the face to move.", "In PC₄H₁₁O₃* → PC₄H₁₀O₂* + HO* nothing was followed to the gas. Its products lie where the path ended, which may be far above their lowest places. So the molecule may decompose nearly as fast as it crosses that top."]}}, "loss_by_H₂": {"equation": "C₄H₁₀O₃P* + H₂ → BuPO₃H₂ + H*", "doubts": ["Some of these results are doubtful; see the notes after them."], "note": "In r²SCAN+rVV10 its top is crossed far faster than this, and the rate is set by the escape of what leaves.", "reaction_energy_with_the_by_product_adsorbed_eV": {"r²SCAN+rVV10": 0.96, "rev-vdW-DF2": 0.96, "optB88-vdW": 1.06, "spread": "0.10 eV (10%)"}, "the_same_with_the_product_settled_to_a_lower_form_which_the_rates_do_not_use_eV": {"rev-vdW-DF2": 2.22, "optB88-vdW": 2.64}, "vibrations": "calculated", "notes_on_the_results": {"doubts": ["The layer is crowded, in that its weakest molecule gains 0.5 eV less than a lone one in r²SCAN+rVV10. Any one molecule's loss can relieve that, so a fast loss may only thin the layer."]}}, "notes_on_the_results": {"doubts": ["The program warned of the cell with 8 molecules (density in vacuum).", "The program warned of the cell with 9 molecules (density in vacuum)."]}}, "SiO₂": {"form": "a layer of PC₄H₁₀O₃ from BuPO₃H₂, held by O–Si bonds, in place of some of the face's OH (BuPO₃H₂ + OH* → PC₄H₁₀O₃* + H₂O)", "molecules_in_the_cell": 5, "molecules_per_nm2": 3.4, "height_Å": 6.0, "bonds_to_the_face": {"O–Si": {"for_each_molecule": 1.0, "mean_Å": 1.62}}, "hydrogen_bonds": {"the face's O–H to its O": {"for_each_molecule": 0.2, "mean_Å": 1.59}, "its O–H to the face's O": {"for_each_molecule": 0.2, "mean_Å": 1.89}}, "share_of_the_face_hidden_from_above": 0.88, "widest_opening_from_above_Å": 2.2, "widest_opening_with_one_missing_Å": 2.9, "face's_protons_left_in_the_cell": {"O–H": 1}, "energy_of_adding_the_first_eV": {"r²SCAN+rVV10": -1.03, "rev-vdW-DF2": -1.0, "optB88-vdW": -1.17, "HSE06-D3(BJ)": -1.16, "ωB97M-V": -1.01, "spread": "0.17 eV (17%)"}, "loss_by_heat": {"equation": "C₄H₁₀O₃P* + H* → BuPO₃H₂", "doubts": ["Some of these results are doubtful; see the notes after them."], "note": "In r²SCAN+rVV10 its top is crossed far faster than this, and the rate is set by the escape of what leaves.", "reaction_energy_with_the_by_product_in_the_gas_eV": {"r²SCAN+rVV10": 3.76, "rev-vdW-DF2": 3.46, "optB88-vdW": 3.73, "HSE06-D3(BJ)": 3.72, "ωB97M-V": 3.72, "spread": "0.30 eV (8%)"}, "vibrations": "calculated", "notes_on_the_results": {"doubts": ["The layer is crowded, in that its weakest molecule gains 0.4 eV less than a lone one in r²SCAN+rVV10. Any one molecule's loss can relieve that, so a fast loss may only thin the layer.", "At the end of the path of C₄H₁₀O₃P* + H* → BuPO₃H₂, what should leave has given a proton away, and is still bonded to the face's Si. So that state isn't the equation's products, and no energy is given for those on the surface."]}}, "loss_by_H₂": {"equation": "C₄H₁₀O₃P* + H₂ → BuPO₃H₂ + H*", "doubts": ["Some of these results are doubtful; see the notes after them."], "vibrations": "calculated", "notes_on_the_results": {"doubts": ["The layer is crowded, in that its weakest molecule gains 0.4 eV less than a lone one in r²SCAN+rVV10. Any one molecule's loss can relieve that, so a fast loss may only thin the layer."]}}}}, "precursor_on_a_full_layer": {"W(110)": {"note": "These take the layer as given, though r²SCAN+rVV10 doesn't show it to stay at 250 or 400 or 550 °C.", "cell": "1.48 nm², with 228 atoms in the slab and its layer, 2×2 k-points and a cutoff of 540 eV", "doubts": ["Some of these results are doubtful; see the notes after them."], "not_searched": ["The clean face's reaction MoOCl₄ → MoCl₂* + O* + Cl* + Cl*, in which further bonds part too wasn't searched here."], "whole_molecule": {"held_by": "the charge that it has traded with the surface, with no bond or hydrogen bond, going by distances", "shortest_distances_Å": {"its Cl to an inhibitor's H": 2.55}, "height_of_its_Mo_above_the_undisturbed_layer's_highest_heavy_atom_Å": 0.7, "bader_charge_of_the_bound_molecule_e": -0.88, "binding_energy_eV": {"r²SCAN+rVV10": -2.44, "rev-vdW-DF2": -1.95, "optB88-vdW": -2.24, "spread": "0.49 eV (20%)"}, "vibrations": "estimated", "desorption": {"log10_prefactor_per_second_at_400_C": 16.6, "log10_rate_constant_per_second": {"rev-vdW-DF2": [-0.8, 3.1], "optB88-vdW": [-3.6, 0.9, 3.7]}}}, "note_on_the_rates": "They take the molecule to wait as the bound ion, whose coverage isn't known. An empty site's rate, which is an upper limit, has a log10 of -4.9 at 400 °C in r²SCAN+rVV10.", "notes_on_the_results": {"doubts": ["The bound precursor is partly or wholly an ion, with no bond to the face or the layer. Such ions repel, so this binding holds only for about one to a cell, and doesn't show that they would fill the sites. No hybrid checked that transfer of charge, which semilocal functionals tend to overstate."]}}, "SiO₂": {"cell": "1.45 nm², with 181 atoms in the slab and its layer, 1×1 k-points and a cutoff of 540 eV", "not_searched": ["The clean face's reaction O–H* + MoOCl₄ → O–MoCl₄(OH)* wasn't searched here."], "whole_molecule": {"held_by": "no bond or hydrogen bond, going by distances", "shortest_distances_Å": {"its Mo to an inhibitor's O": 2.58}, "height_of_its_Mo_above_the_undisturbed_layer's_highest_heavy_atom_Å": -2.4, "bader_charge_of_the_bound_molecule_e": -0.02, "binding_energy_eV": {"r²SCAN+rVV10": -0.88, "rev-vdW-DF2": -0.68, "optB88-vdW": -1.02, "HSE06-D3(BJ)": -0.96, "spread": "0.34 eV (39%)"}, "vibrations": "estimated", "desorption": {"log10_prefactor_per_second_at_400_C": 16.6, "log10_rate_constant_per_second": {"r²SCAN+rVV10": [10.6, 11.9, 12.8], "rev-vdW-DF2": [12.4, "at once", "at once"], "optB88-vdW": [9.2, 10.9, 11.9], "HSE06-D3(BJ)": [9.8, 11.3, 12.3], "spread": [3.2, null, null]}}}, "fastest_reaction_by_r²SCAN+rVV10_at_400_C": {"equation": "[C₄H₉O₃P]H* + MoOCl₄ → [C₄H₉O₃P]MoOCl₃* + HCl, where the inhibitor's group is in square brackets", "doubts": ["Some of these results are doubtful; see the notes after them."], "sort": "an attack at the inhibitor's own O–H", "lengths_at_its_top_Å": {"O–H, parting": 1.47, "H–Cl, forming": 1.4, "Mo–O, forming": 2.2}, "reaction_energy_with_the_by_product_in_the_gas_eV": {"r²SCAN+rVV10": -0.05, "rev-vdW-DF2": 0.04, "optB88-vdW": -0.25, "HSE06-D3(BJ)": -0.16, "spread": "0.29 eV"}, "vibrations": "calculated and estimated", "log10_prefactor_per_second_at_400_C": 12.6, "notes_on_the_results": {"doubts": ["Its saddle wasn't followed down to the reactants and the products.", "Its product's acid group has another O that could also bond to the Mo. That chelate wasn't searched for, and may be lower.", "In the learned potential its products didn't keep the equation's bonds while they lay together on the surface, so only their energy apart is given."]}}}}, "precursor_on_a_layer_with_one_molecule_missing": {"W(110)": {"note": "These take the layer as given, though r²SCAN+rVV10 doesn't show it to stay at 250 or 400 or 550 °C.", "cell": "1.48 nm², with 210 atoms in the slab and its layer, 2×2 k-points and a cutoff of 540 eV", "doubts": ["Some of these results are doubtful; see the notes after them."], "not_searched": ["The clean face's reaction MoOCl₄ → MoCl₂* + O* + Cl* + Cl*, in which further bonds part too wasn't searched here."], "whole_molecule": {"held_by": "the charge that it has traded with the surface, with no bond or hydrogen bond, going by distances", "shortest_distances_Å": {"its Mo to an inhibitor's H": 3.0}, "height_of_its_Mo_above_the_undisturbed_layer's_highest_heavy_atom_Å": 0.1, "bader_charge_of_the_bound_molecule_e": -0.91, "binding_energy_eV": {"r²SCAN+rVV10": -2.88, "rev-vdW-DF2": -2.38, "optB88-vdW": -2.74, "spread": "0.50 eV (17%)"}, "vibrations": "estimated", "desorption": {"log10_prefactor_per_second_at_400_C": 16.6, "log10_rate_constant_per_second": {"r²SCAN+rVV10": [-9.8, -3.9, -0.2], "rev-vdW-DF2": [-5.0, -0.1, 2.9], "optB88-vdW": [-8.5, -2.9, 0.7], "spread": [4.8, 3.8, 3.1]}}}, "fastest_reaction_by_r²SCAN+rVV10_at_400_C": {"equation": "MoOCl₄ → MoOCl₃* + Cl*", "doubts": ["Some of these results are doubtful; see the notes after them."], "sort": "scission of its Mo–Cl bond", "lengths_at_its_top_Å": {"Mo–Cl, parting": 3.22}, "reaction_energy_eV": {"r²SCAN+rVV10": -3.24, "rev-vdW-DF2": -2.48, "optB88-vdW": -2.61, "spread": "0.76 eV (23%)"}, "vibrations": "from the clean face and estimated", "log10_prefactor_per_second_at_400_C": 11.8, "notes_on_the_results": {"doubts": ["By r²SCAN+rVV10 at 400 °C its product mostly falls back, so its rate rests on the assumed further step, and would be higher if that is quicker, as when its parts move apart on the metal or one of them desorbs.", "Its product has a Cl with no bond to the face or the layer. Whether that would stay wasn't calculated.", "The search met a form of the layer that lies 0.16 eV below the one that it was given, and its energies count from that.", "The search moved inhibitors by up to 2.6 Å across the face, and the energies include that. No barrier to those moves was calculated, so the layer may block more than this shows."]}}, "note_on_the_rates": "They take the molecule to wait as the bound ion, whose coverage isn't known. An empty site's rate, which is an upper limit, has a log10 of 4.1 at 400 °C in r²SCAN+rVV10.", "notes_on_the_results": {"doubts": ["The bound precursor is partly or wholly an ion, with no bond to the face or the layer. Such ions repel, so this binding holds only for about one to a cell, and doesn't show that they would fill the sites. No hybrid checked that transfer of charge, which semilocal functionals tend to overstate.", "The search met a form of the layer that lies 0.16 eV below the one that it was given, and its energies count from that."]}}, "SiO₂": {"cell": "1.45 nm², with 165 atoms in the slab and its layer, 1×1 k-points and a cutoff of 540 eV", "not_searched": ["The clean face's reaction O–H* + MoOCl₄ → O–MoCl₄(OH)* wasn't searched here."], "whole_molecule": {"held_by": "bonding of its Mo to an inhibitor's O and hydrogen bonding of its Cl to the face's H", "shortest_distances_Å": {"its Cl to the face's H": 2.21, "its Mo to an inhibitor's O": 2.17}, "height_of_its_Mo_above_the_undisturbed_layer's_highest_heavy_atom_Å": -2.9, "bader_charge_of_the_bound_molecule_e": -0.09, "binding_energy_eV": {"r²SCAN+rVV10": -1.31, "rev-vdW-DF2": -1.22, "optB88-vdW": -1.56, "HSE06-D3(BJ)": -1.48, "spread": "0.34 eV (26%)"}, "vibrations": "estimated", "desorption": {"log10_prefactor_per_second_at_400_C": 17.4, "log10_rate_constant_per_second": {"r²SCAN+rVV10": [5.6, 8.3, 9.9], "rev-vdW-DF2": [6.5, 8.9, 10.5], "optB88-vdW": [3.2, 6.4, 8.4], "HSE06-D3(BJ)": [3.9, 7.0, 8.8], "spread": [3.3, 2.1]}}}, "other_reactions": [{"equation": "O–H* + MoOCl₄ → O–MoOCl₃* + HCl", "r²SCAN+rVV10": {"reaction_energy_with_the_by_product_in_the_gas_eV": 0.14}}]}}, "comparison": {"about": "These are calculated steps on ideal slabs, and no forecast of whether or where a film grows, even where the methods agree. A rule that we built on such steps called 22 of 50 published cases of selective deposition rightly (44%), where always saying “no selectivity” gets 25. What follows comes from the same states as the rates above. The precursor's uptake is how often an empty site gains it for at least a second. Where the bound molecule stays that long, every collision is assumed to count, less any that a calculated saddle before that state turns back. Otherwise it's the collisions times the chance of its likeliest reaction that leaves its central atom there. It has a range where a product can fall back or carry that atom off, or where the whole molecule, if it ignored its neighbours, would fill most sites but leaves within a second, as the further step that uses that state up takes a second or no time. Where r²SCAN+rVV10 has a by-product leave within that second, its calculated exit is the further step, and gives no range. By our own criterion the inhibitor stays where a lone molecule takes the layer's form within 100 s at 100 Pa, and then can't return to the gas within a second. A form that loses an H to a metal, or an acidic one to a bare metallic nitride's N or a metal's adsorbed O (whose hop to the metal is assumed), stays instead unless it's over 0.2 eV uphill in free energy, with that H adsorbed or gone as H₂ at 0.1 Pa, and always where we lack the H's energy. The layer is then taken to be complete, unless heat removes one of its molecules, or takes one over the top of a scission on a metal (other than a β hydrogen's), within a second, which may only thin it, and the precursor then has no rate. Nor has it where a form that wouldn't last crosses such a top, or loses one of two fragments other than H, sooner than it returns to the gas. Otherwise, where no form stays the surface is taken to be clean, though a few molecules may still break there, and where only another form does, whose layer wasn't calculated, the precursor has no rate. A layer is full by our own cut-off on what a further molecule gains, and a missing molecule's site is as it was before the inhibitor came. Further bonds, cross-links and reactions of a molecule's leftover ligands are left out, and only a few sorts of loss were searched. A form that has given off a by-product is assumed not to return, though on a hydroxylated oxide it might, by taking a neighbouring OH's proton.", "the_inhibitor's_fate": {"W(110)": {"note": "These leave out a possible way of decomposing, which wasn't searched.", "r²SCAN+rVV10": ["thins or decomposes", "thins or decomposes", "thins or decomposes"], "rev-vdW-DF2": ["thins or decomposes", "thins or decomposes", "thins or decomposes"], "optB88-vdW": ["thins or decomposes", "thins or decomposes", "thins or decomposes"]}, "SiO₂": {"r²SCAN+rVV10": ["stays", "stays", "stays"], "rev-vdW-DF2": ["stays", "stays", "stays"], "optB88-vdW": ["stays", "stays", "stays"], "HSE06-D3(BJ)": ["stays", "stays", "stays"], "ωB97M-V": ["stays", "stays", "stays"]}}, "log10_of_the_precursor's_uptake_on_W(110)_over_that_on_SiO₂": {"without the inhibitor": {"r²SCAN+rVV10": [2.7, 3.1, 3.3], "rev-vdW-DF2": [3.6, 3.8, 3.8], "optB88-vdW": [2.4, 2.8, 3.0], "spread": [1.2, 1.0, 0.8]}}, "at_400_C": {"without the inhibitor": "By r²SCAN+rVV10, on W(110) the precursor is taken up by reacting (MoOCl₄ → MoOCl₃* + Cl*), at about 10^4 s⁻¹. On W(110) DFT didn't search for a barrier on the way to that path's start, so the rate may be too high. On SiO₂ the precursor is taken up by reacting (O–H* + MoOCl₄ → O–MoOCl₃* + HCl), at about 10^1 s⁻¹. On SiO₂ that reaction may have an easier way than the one that is given, so the rate may be too low. Its calculated uptake is at least tenfold faster on W(110) by all 3 methods. It's over 1 s⁻¹ on both by all 3 methods."}}, "run_times": {"about": "Measured hours of all the calculations that this pair draws on, most of which other records share. A card is a GPU.", "programs": ["dft", "dft", "PET-MAD-S 1.6.0", "simple-dftd3 1.7"], "r²SCAN+rVV10": {"core_hours": 1741.22}, "rev-vdW-DF2": {"core_hours": 179.65}, "optB88-vdW": {"core_hours": 173.47}, "HSE06-D3(BJ)": {"core_hours": 29.63, "card_hours": 0.2}, "ωB97M-V": {"core_hours": 7.03, "card_hours": 0.37}, "searches, and other runs": {"core_hours": 1151.07, "card_hours": 0.29}}}